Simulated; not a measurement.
{"formula": "Ti4Rh3Zn", "space_group": "P4/mmm", "property": "relaxed structure and formation energy", "method": {"name": "r²SCAN", "program": "dft", "known_error": "On alloys and other crystals with few anions or none in our tests, it missed measured formation enthalpies by 0.05 eV per atom and volumes by 1.5% on average. Its competing phases and elements may have used any of our builds. Put on one zero, their energies agreed within 0.13 meV per atom in nine of ten, but about one magnetic run in fifty ended in another state."}, "notes": ["A learned potential took the relaxation's first steps, and DFT finished it. No distortion of lower symmetry was looked for, except any that an order of spins or orbitals brings, so the crystal may be unstable against one.", "The hull is built from a list of measured and predicted phases of these elements, in the same method. Most of those were relaxed by a learned potential and then loosely by DFT, which in a few left the potential's cell as it was.", "In our tests the cohesive energies of 22 transition metals missed by 0.4 eV per atom on average, and a compound carries its elements' errors in proportion.", "The states at the Fermi level are averaged over about 0.1 eV.", "A label such as Ti1 counts that element's sites, in the structure's order.", "The formation energy is relative to ω-Ti (lower in r²SCAN than its usual form), fcc Rh and hcp Zn.", "Our list of phases has no other structure of this formula, so none was compared.", "r²SCAN can give a metal moments that are too large, or that the real one lacks, and can choose the wrong order."], "structure": {"cell": {"a": 2.938, "c": 13.875}, "sites": [["Ti", "2g", 0, 0, 0.1227], ["Ti", "2g", 0, 0, 0.3673], ["Rh", "1c", 0.5, 0.5, 0], ["Rh", "2h", 0.5, 0.5, 0.2415], ["Zn", "1d", 0.5, 0.5, 0.5]], "relaxed_in": "r²SCAN", "before_relaxation": {"source": "a calculated one from the Alexandria database", "space_group": "P4/mmm", "cell": {"a": 2.975, "c": 13.684}, "sites": [["Ti", "2g", 0, 0, 0.1243], ["Ti", "2g", 0, 0, 0.3705], ["Rh", "1c", 0.5, 0.5, 0], ["Rh", "2h", 0.5, 0.5, 0.2491], ["Zn", "1d", 0.5, 0.5, 0.5]]}}, "values": {"formation_energy_eV_per_atom": -0.641, "energy_above_hull_meV_per_atom": 73, "cohesive_energy_eV_per_atom": 5.21, "band_gap_eV": 0.0, "states_at_fermi_level_per_eV_per_atom": 0.83, "unenhanced_sommerfeld_coefficient_mJ_per_K2_per_mol_of_atoms": 1.95, "density_g_per_cm3": 7.84, "volume_Å3_per_atom": 14.97, "magnetic_order": "antiferromagnetic", "kind_of_order_is_decided_in_this_method": true, "net_moment_μB_per_formula_unit": 0.0, "dimensions_of_bonding": 3, "is_polar": false, "nearest_neighbours_Å": {"Ti–Rh": 2.65, "Ti–Zn": 2.78}, "neighbours": {"Ti1": "8 Rh (4 at 2.65 and 4 at 2.69 Å) and 6 Ti (4 at 2.94, 1 at 3.39 and 1 at 3.40 Å)", "Ti2": "4 Rh at 2.71 Å, 4 Zn at 2.78 Å and 5 Ti (4 at 2.94 and 1 at 3.39 Å)", "Rh1": "8 Ti at 2.69 Å and 4 Rh at 2.94 Å", "Rh2": "8 Ti (4 at 2.65 and 4 at 2.71 Å) and 4 Rh at 2.94 Å", "Zn": "8 Ti at 2.78 Å and 4 Zn at 2.94 Å [cuboctahedron]"}, "shortest_distances_of_other_pairs_Å": {"Rh–Zn": 3.59}, "lowest_mixture_of_other_formulas": [{"formula": "Ti2Rh", "space_group": "I4/mmm", "share_of_atoms": 0.589, "formation_energy_eV_per_atom": -0.667, "structure_is_from": "the Materials Project"}, {"formula": "TiRh2Zn", "space_group": "Fm-3m", "share_of_atoms": 0.357, "formation_energy_eV_per_atom": -0.856, "structure_is_from": "the Materials Project"}, {"formula": "TiZn2", "space_group": "P6_3/mmc", "share_of_atoms": 0.054, "formation_energy_eV_per_atom": -0.29, "structure_is_from": "the Materials Project"}], "energy_above_that_mixture_meV_per_atom": 73}, "run_times": {"relaxation_and_ground_state": ["The learned potential PET-MAD, first guess at the structure, which DFT may not use (8 atoms): 15 s on 4 vCPUs (AMD EPYC).", "r²SCAN single point, 8 runs: from 8 s (8 atoms, 288 k-points, light settings) to 38 s (8 atoms, 864 k-points, spin-polarised) on 4 vCPUs, summing to 2.6 min.", "r²SCAN single point, 5 runs (spin-polarised, light settings): from 10 s (16 atoms, 144 k-points) to 25 s (32 atoms, 72 k-points) on 16 vCPUs, summing to 78 s.", "r²SCAN relaxation, 2 runs (8 atoms, spin-polarised): 18 s (864 k-points, 4 steps) and 22 s (324 k-points, 7 steps) on 16 vCPUs (AMD EPYC).", "r²SCAN single point, 4 runs (16 atoms, 144 k-points, spin-polarised, light settings): 38 to 51 s each on 4 vCPUs, summing to 2.9 min.", "r²SCAN single point with band energies (8 atoms, 864 k-points, bands at 198 k-points, spin-polarised): 19 s on 16 vCPUs (AMD EPYC).", "Together these used 59 vCPU-minutes."]}}